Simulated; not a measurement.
{"material": "Fm-3m Ir(110) on Fm-3m NiSi₂(110)", "family": "joints between two conductors", "design": {"substrate": "NiSi2", "film": "Ir", "fit": 1}, "method": "One abrupt interface between two stoichiometric slabs in vacuum, at 0 K, with the film strained to the substrate. Indices are on the axes of each space group's standard setting. Each crystal was relaxed beforehand in r²SCAN+rVV10 in VASP. The learned potential PET-MAD ranked its faces and endings, and with D3 chose the arrangement, and but for magnetic metals and some other magnets set the film's thinning and inner displacements and each slab's far face, which DFT holds as they are. r²SCAN+rVV10 in our DFT code (PAW, 480 eV, dipole correction) relaxed up to 6 Å on each side of the interface, and the same atoms of each slab alone, for up to three pairs of endings. The values are those of the pair with the highest work of separation less the cost of its two cuts, which is the potential's less what the bare slabs gain in DFT.", "check_against_measurements": {"summary": "The works were compared with published values for 30 pairs. The 6 pairs of solid elements, whose values rest on estimated surface energies, were 0.27 J/m² off (root mean square), but the 24 of a metal on a carbide, nitride or boride, mostly measured as liquid drops and then raised by 28% (the median by which the solid metals' calculated surface energies exceed their liquids' measured surface tensions), were 1.3 J/m² too high on average, and their differences hardly beat predicting none (1.15 against 1.26 J/m²). The work functions of 41 faces, nearly all of elements, were 0.31 eV off, and 0.11 eV too low on average. Works between other compounds, and the distance, are unchecked. About a fifth of the library was added after this comparison: most of its magnets, ordered alloys and semimetals, every crystal of over 24 atoms, and those with Pr, Nd or a noble gas.", "properties": {"work of separation": {"bar": "missed, with an error in a change of 1.18 J/m², against a bar of 0.45 and 1.44 for predicting no change", "least_change_taken_as_resolved": "1.45 J/m²"}, "contact potential": {"bar": "missed, with an error in a change of 0.41 eV, against a bar of 0.30 and 0.82 for predicting no change", "least_change_taken_as_resolved": "0.45 eV"}}}, "warnings": ["Nothing tests how far the two crystals would react in time, or whether this interface could be grown. Other faces, endings or oxygen contents can give very different values."], "substrate": {"formula": "NiSi2", "space_group": "Fm-3m", "lattice_lengths_A": [5.375, 5.375, 5.375], "face": "(110)", "cells_in_the_ending": 1, "outer_planes_before_relaxing": "NiSi₂, NiSi₂ at 1.9 Å", "on_the_relaxed_bare_face": "each element's outermost atom lies at a depth of 0.0 Å for Si and 0.1 Å for Ni", "bare_work_function_eV": 4.7}, "film": {"formula": "Ir", "space_group": "Fm-3m", "lattice_lengths_A": [3.833, 3.833, 3.833], "face": "(110)", "cells_in_the_ending": 1, "outer_planes_before_relaxing": "Ir, Ir at 1.4 Å, Ir at 2.7 Å", "note": "The lattice lengths are the unstrained crystal's, and the bare levels the strained film's.", "bare_work_function_eV": 5.14}, "fit": "2 cells of Ir(110) on 1 of NiSi₂(110), with [001] along [1-10], in 20.4 Å² and 39 atoms; the film is strained by −0.8% and −0.8% in the plane and +0.7% along its normal", "values": {"work_of_separation_J_per_m2": 4.99, "shortest_distance_across_A": 2.46, "contact_potential_eV": 0.44}, "standard_errors": {}, "definitions": {"work_of_separation_J_per_m2": "The energy to part the interface into two relaxed slabs, with the film still strained.", "shortest_distance_across_A": "The shortest distance between an atom of the substrate and one of the film.", "contact_potential_eV": "The film's work function less the substrate's, on the bare faces that join."}, "search": ["the learned potential PET-MAD, with D3's dispersion, relaxed 32 placings, and has a work of separation of 4.91 J/m² for this one", "NiSi₂ ends, before relaxing and in one cell of its face, in NiSi₂, NiSi₂ at 1.9 Å"], "other_endings": [], "bonding": "shortest distance across 2.46 Å (Ir–Si, the film's atom first); contacts within 1.17 times their covalent radii and 0.7 Å of both atoms' shortest: Ir–Si 19.6 per nm² at 2.46 Å, Ir–Ni 9.8 per nm² at 2.49 Å", "structure": {"cell_A": [[3.8, 0.0, 0.0], [0.0, 5.375, 0.0], [0.0, 0.0, 38.4]], "symbols": "Ni Si Si Ni Si Si Ni Si Si Ni Si Si Ni Si Si Ni Si Si Ni Si Si Ir Ir Ir Ir Ir Ir Ir Ir Ir Ir Ir Ir Ir Ir Ir Ir Ir Ir", "substrate_atoms": 21, "positions_from_the_learned_potential_A": [[0.0, 0.0, 7.32], [1.9, 1.43, 7.21], [1.9, 3.95, 7.2], [1.9, 2.69, 9.26], [0.0, 4.03, 9.1], [0.0, 1.35, 9.1], [3.8, 0.0, 11.05], [1.9, 1.33, 11.05], [1.9, 4.05, 11.06], [1.9, 2.69, 12.93], [0.0, 4.03, 12.93], [0.0, 1.34, 12.93], [3.8, 5.37, 14.77], [1.9, 1.35, 14.86], [1.9, 4.03, 14.86], [1.9, 2.68, 16.77], [0.0, 4.0, 16.67], [3.8, 1.37, 16.67], [0.0, 5.37, 18.35], [1.9, 1.41, 18.85], [1.9, 3.97, 18.85], [3.8, 1.35, 31.2], [1.89, 2.69, 29.98], [3.79, 1.34, 28.58], [1.89, 2.69, 27.19], [3.79, 1.35, 25.87], [1.89, 2.69, 24.5], [3.79, 1.34, 23.12], [1.89, 2.69, 21.78], [3.79, 1.37, 20.42], [3.8, 4.03, 31.2], [1.89, 0.0, 29.98], [3.79, 4.03, 28.58], [1.89, 0.0, 27.19], [3.79, 4.03, 25.87], [1.89, 0.0, 24.51], [3.79, 4.03, 23.12], [1.89, 0.0, 21.79], [3.79, 4.01, 20.42]], "relaxed_positions_A": [[0.0, 0.0, 7.32], [1.9, 1.43, 7.21], [1.9, 3.95, 7.2], [1.9, 2.69, 9.26], [0.0, 4.03, 9.1], [0.0, 1.35, 9.1], [3.8, 0.0, 11.05], [1.9, 1.33, 11.05], [1.9, 4.05, 11.06], [1.9, 2.69, 12.93], [0.0, 4.03, 12.93], [0.0, 1.34, 12.93], [3.8, 5.37, 14.76], [1.9, 1.35, 14.87], [1.9, 4.03, 14.87], [1.9, 2.69, 16.79], [-0.0, 4.01, 16.67], [3.8, 1.36, 16.67], [-0.0, 5.37, 18.38], [1.9, 1.4, 18.9], [1.9, 3.97, 18.9], [3.8, 1.34, 31.23], [1.9, 2.69, 30.02], [3.8, 1.34, 28.62], [1.9, 2.69, 27.23], [3.8, 1.34, 25.91], [1.9, 2.69, 24.54], [3.8, 1.34, 23.16], [1.9, 2.69, 21.84], [3.8, 1.36, 20.46], [3.8, 4.03, 31.23], [1.9, -0.0, 30.02], [3.8, 4.03, 28.62], [1.9, 0.0, 27.23], [3.8, 4.03, 25.91], [1.9, 0.0, 24.55], [3.8, 4.03, 23.16], [1.9, 0.0, 21.84], [3.8, 4.02, 20.46]], "largest_force_eV_per_A": 0.02}, "run_times": ["structure search with the learned potential PET-MAD and D3 (39 atoms): 100 s on 16 vCPUs (AMD EPYC).", "r²SCAN+rVV10 relaxation of a slab in our DFT code, 3 runs (18 to 39 atoms): 29 to 89 s each on 16 vCPUs (Intel Xeon).", "r²SCAN+rVV10 single point of a slab in our DFT code, 3 runs (18 to 39 atoms): 28 to 103 s each on 16 vCPUs (Intel Xeon)."]}